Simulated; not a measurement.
{"formula": "Ca3HfZr2As6", "space_group": "C2/m", "property": "orbital make-up of the electronic states", "method": {"name": "r²SCAN, with Löwdin's projections of the states", "program": "our DFT code", "known_error": "In our tests on 61 crystals, our DFT code and VASP agreed within 0.05 eV on a centre and 1 point on a share nine times in ten, but another choice of orbitals often changes a share by 10 to 60% of itself, and typically moves a centre by 0.1 eV, or by 0.3 for an early metal's d and 0.7 for a metal's p."}, "notes": ["Our DFT code projects the states on free atoms' orbitals, made orthogonal by Löwdin's method, and our own script averages over energy, so counts and shares are approximate.", "A shell's centre is the mean energy of the middle 80% of its filled states, over all its element's atoms, and its marks are the means around their 10% and 90% points. Its count includes its share of the bonds, so a formally empty shell has one too.", "Energies are from the Fermi level, and states are counted down to −17 eV. A shell may have gaps between its marks, so its centre is a mean and needn't be a level. Weight in a distant band can pull a mark far out, and the centre too.", "Densities of states are of both spins, and are converged to about 5%, except beside narrow peaks and in dips. Those at the Fermi level are averaged over about 0.1 eV, so beside a steep edge they take in its tail.", "The rest of the states lies in shells that aren't named, such as most elements' outer s, or in no orbital, as between the atoms. Most metals' empty p shells aren't projected on, so their neighbours' counts and shares take in part of that weight.", "The empty d shell of Ca is projected on for the shares, and not for the counts.", "The d shell of Ca is wide enough to take in part of the neighbours' states, so its weight at the Fermi level can be too high.", "These states are calculated without spin–orbit coupling, which would split Hf 5d."], "structure": {"cell": {"a": 6.85, "b": 11.873, "c": 7.157, "beta": 108.63}, "sites": [["Ca", "2a", 0, 0, 0], ["Ca", "4g", 0, 0.3325, 0], ["Hf", "2d", 0, 0.5, 0.5], ["Zr", "4h", 0, 0.1665, 0.5], ["As", "4i", 0.2442, 0, 0.7257], ["As", "8j", 0.2407, 0.3344, 0.7254]], "relaxed_in": "r²SCAN", "starting_structure": "a calculated one from the Alexandria database"}, "values": {"filled_shells": {"Hf 5d": {"electrons_per_atom": 2.8, "centre_eV": null, "lower_mark_eV": null, "upper_mark_eV": -1.5}, "Zr 4d": {"electrons_per_atom": 2.8, "centre_eV": null, "lower_mark_eV": null, "upper_mark_eV": -1.4}, "As 4s": {"electrons_per_atom": 1.6, "centre_eV": -10.59, "lower_mark_eV": -11.2, "upper_mark_eV": -9.1}, "As 4p": {"electrons_per_atom": 4.3, "centre_eV": -2.5, "lower_mark_eV": -4.0, "upper_mark_eV": -1.1}}, "states_at_the_fermi_level_per_eV_per_atom": 0.12, "mean_states_per_eV_per_atom_in_ranges_from_the_fermi_level": {"−1.5 to 0 eV": 0.38, "−0.3 to 0 eV": 0.11, "0 to 0.3 eV": 0.12, "0 to 1.5 eV": 0.33}, "shares_at_the_fermi_level_percent": {"As 4p": 40, "Zr 4d": 29, "Ca 3d": 16, "Hf 5d": 11, "the rest": 4}, "states_at_the_fermi_level_per_eV_per_atom_of_its_element": {"Ca 3d": 0.074, "Hf 5d": 0.15, "Zr 4d": 0.2, "As 4s": 0.001, "As 4p": 0.093}}, "ground_state": {"method": "r²SCAN", "program": "our DFT code", "energy_above_hull_meV_per_atom": 0, "magnetic_order": "none"}, "notes_on_the_results": {"notes": ["Part of Hf 5d lies far down, among the s bands, which pull its lower mark down to −9.0 eV, and can pull its centre too, which comes out at −3.18 eV, so neither is given as a value.", "Part of Zr 4d lies far down, among the s bands, which pull its lower mark down to −7.9 eV, and can pull its centre too, which comes out at −2.89 eV, so neither is given as a value.", "Within 1.5 eV of the Fermi level the density of states, per eV and atom and averaged over about 0.1 eV, is highest (0.75) at −1.25 eV. Within 1.5 eV of the Fermi level it is lowest (0.11) at −0.15 eV."]}, "run_times": {"this_property": ["Our DFT code, r²SCAN single point with density of states, 2 runs (12 atoms, 6×6×6 k-mesh, 1,440-point k-mesh for the density of states): 59 to 69 s each on 16 vCPUs (AMD EPYC).", "Of these, the runs added for the analysis of the shells (methods run: r²SCAN) used 18 vCPU-minutes.", "Of these, the runs added for the analysis of the Fermi level (methods run: r²SCAN) used 16 vCPU-minutes.", "A calculation may also rest on runs that weren't added for it."]}}